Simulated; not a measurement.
{"formula": "Na2Gd2Ti3O10", "space_group": "I4/mmm", "property": "magnetic ground state among collinear orders", "method": {"name": "r²SCAN", "program": "dft", "known_error": "On compounds whose moments are Gd's in our tests, it told rightly whether a magnet has a net moment or is an antiferromagnet in 74 of 88, and gave a net moment to 14 of the 68 antiferromagnets. Its competing phases and elements may have used one too. Put on one zero, their energies agreed within 0.13 meV per atom in nine of ten, but about one magnetic run in fifty ended in another state."}, "notes": ["The moments are spins alone, and a site's is that within a sphere whose radius is about 0.4 of its atom's shortest bond.", "The gap in r²SCAN is typically 20 to 30% too narrow, by our tests."], "caution": "Some of these results are doubtful; see the notes after them.", "values": {"magnetic_order": "antiferromagnetic", "kind_of_order_is_decided_in_this_method": true, "net_moment_μB_per_formula_unit": 0.0, "site_moments_μB": {"Gd": [6.91, -6.91]}, "list_of_orders": [{"order": "the ground state's order (spins opposed in all of the Gd–Gd pairs at 3.80 Å, none at 4.28 Å, none at 5.37 Å and all at 5.72 Å)", "energy_meV_per_magnetic_atom": -1.1}, {"order": "spins opposed in all of the Gd–Gd pairs at 3.80 Å, all at 4.28 Å, none at 5.37 Å and none at 5.72 Å", "energy_meV_per_magnetic_atom": -0.8}, {"order": "spins opposed in half of the Gd–Gd pairs at 3.80 Å, none at 4.28 Å, all at 5.37 Å and half at 5.72 Å", "energy_meV_per_magnetic_atom": -0.7}, {"order": "spins opposed in half of the Gd–Gd pairs at 3.80 Å, all at 4.28 Å, all at 5.37 Å and half at 5.72 Å", "energy_meV_per_magnetic_atom": -0.7}, {"order": "parallel spins", "energy_meV_per_magnetic_atom": 0}]}, "structure": {"cell": {"a": 3.796, "c": 28.355}, "sites": [["Na", "4e", 0, 0, 0.2878], ["Gd", "4e", 0, 0, 0.4245], ["Ti", "2a", 0, 0, 0], ["Ti", "4e", 0, 0, 0.146], ["O", "4c", 0, 0.5, 0], ["O", "4e", 0, 0, 0.0675], ["O", "4e", 0, 0, 0.2077], ["O", "8g", 0, 0.5, 0.1306]], "relaxed_in": "r²SCAN", "starting_structure": "a calculated one from the Materials Project"}, "ground_state": {"method": "r²SCAN", "program": "dft", "energy_above_hull_meV_per_atom": 77}, "notes_on_the_results": {"notes": ["By their coarse meshes of k-points, the list's energies can be several meV off.", "Spins are opposed in all of the Gd–Gd pairs at 3.80 Å and in none at 4.28 Å. The spins form alternating (110) layers, 2.7 Å apart. The pairs that O bridges at over 140° are Gd–O–Gd at 5.37 Å (170°), all parallel; and Gd–O–Gd at 5.72 Å (180°), all opposed.", "This is the lowest state found from eight collinear starts. The list's distances and energies, per Gd, are from rougher runs with fewer k-points, on the structure relaxed from parallel spins. With the full k-points, and relaxed only where that promised a gain, this state lies 1.1 meV per Gd below parallel spins. Relaxing this order promised next to no gain, so its structure is the one to which the parallel start relaxed. The list leaves out further states, from −0.3 up."]}}